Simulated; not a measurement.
{"formula": "BaAg2GeTeSe3", "space_group": "P1", "property": "band gap", "method": {"name": "HSE06, without phonons or spin–orbit coupling, but for the values that name the coupling", "program": "dft", "known_error": "In our tests on 80 compounds of Cu or Ag, HSE06 missed the measured gap by 0.35 eV on average, and was usually too narrow."}, "notes": ["The change that spin–orbit coupling makes to the gap is from HSE06 made self-consistent with it.", "Coordinates of k are in the reciprocal axes of the conventional cell."], "structure": {"cell": {"a": 6.522, "b": 6.582, "c": 6.675, "alpha": 112.35, "beta": 114.11, "gamma": 100.65}, "sites": [["Ag", "1a", 0, 0, 0], ["Ag", "1a", 0.379, 0.3477, 0.0063], ["Ba", "1a", 0.2007, 0.6664, 0.531], ["Ge", "1a", 0.6655, 0.1412, 0.4871], ["Te", "1a", 0.0247, 0.5168, 0.9044], ["Se", "1a", 0.3093, 0.1692, 0.486], ["Se", "1a", 0.6575, 0.1313, 0.1251], ["Se", "1a", 0.7137, 0.8003, 0.5051]], "relaxed_in": "r²SCAN+rVV10", "starting_structure": "a calculated one from the Open Quantum Materials Database"}, "values": {"band_gap_eV": 0.63, "gap_type": "direct", "valence_top_at": "zone-boundary point k = (0.5, 0.5, −0.5)", "conduction_bottom_at": "zone-boundary point k = (0.5, 0.5, −0.5)", "least_direct_gap_eV": 0.63, "band_gap_with_spin_orbit_eV": 0.64, "least_direct_gap_with_spin_orbit_eV": 0.64}, "ground_state": {"method": "r²SCAN+rVV10", "program": "dft", "energy_above_hull_meV_per_atom": 25, "band_gap_eV": 0.17, "band_gap_with_spin_orbit_eV": 0.19, "magnetic_order": "none"}, "notes_on_the_results": {"notes": ["The coupling changes the ground state's gap, and its direct gaps on average, by so little that the bands are taken not to be inverted by it."]}, "run_times": {"this_property": ["HSE06 single point with band energies, 6 runs (8 atoms): from 26 s (3×3×3 k-mesh, bands at 2 k-points) to 93 s (3×3×3 k-mesh, bands at 7 k-points) on 16 vCPUs, summing to 5.4 min.", "HSE06 single point, 3 runs (8 atoms): from 44 s (3×3×3 k-mesh) to 2.1 min (4×4×4 k-mesh) on 16 vCPUs (AMD EPYC), summing to 4.4 min.", "HSE06+SOC single point with band energies, 2 runs (8 atoms, 48 k-points): 3.6 min (bands at 2 k-points) and 4.3 min (bands at 7 k-points) on 32 vCPUs (AMD EPYC).", "Together these used 6.8 vCPU-hours."]}}